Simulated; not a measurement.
{"formula": "Ca3LaGa2", "space_group": "Pmc2_1", "property": "optical response and colour of a metal", "method": {"name": "r²SCAN", "program": "dft", "known_error": "In our tests on 21 metals, its reflectance near 633 nm missed the measured one by 4 percentage points in the median, but by 19 to 28 in copper, TiN and AuAl₂, and in an earlier test by 38 in VN."}, "notes": ["The spectrum is that of independent particles, without local fields or spin–orbit coupling. The free electrons' damping isn't calculated, but taken as 0.1 eV. The transitions between bands are smeared by 0.1 eV, and their lifetimes, which would smooth peaks and dips, are left out.", "A reflectance is a flat surface's at normal incidence, and the colour is that of its mirror reflection in daylight. They and ε are means over polarisations. The film is free-standing and has that mean ε, and the sunlight is AM1.5G. The sphere is far smaller than the wavelength, and a value for a range is a mean over photon energy.", "r²SCAN misplaces the f levels of La, so the transitions from or to them are unreliable.", "The lowest plasmon is taken as the first energy at which ε₁ rises through zero with an ε₂ under 2, or under 5 if that zero is sharp. The strongest peak of energy loss can lie far higher. Over 8 eV ε₁ often grazes zero, so the plasmon can be many eV wide, and another zero could have counted. Its energy hasn't been tested against measurement."], "values": {"unscreened_plasma_energy_of_free_electrons_eV": 1.69, "least_unscreened_plasma_energy_over_polarisations_eV": 1.51, "polarisation_of_plasmon_and_onset": "along c", "lowest_plasmon_eV": 11.11, "interband_onset_eV": null, "reflectance_percent": {"450 nm": 49, "550 nm": 55, "633 nm": 59, "650 nm": 58}, "permittivity_at_633_nm": {"ε1": -6.0, "ε2": 18}, "interband_ε2": {"0.5 eV": 37, "0.75 eV": 29, "1 eV": 30, "1.25 eV": 29, "1.5 eV": 25, "2 eV": 17, "3 eV": 8.0, "5 eV": 3.7}, "plasmonic_quality_−ε1/ε2_at_633_nm": 0.33, "colour_CIELAB": {"L*": 79, "a*": 0, "b*": 7, "C*": 7}, "sunlight_absorbed_by_an_opaque_piece_percent": 45, "daylight_through_a_10_nm_film_percent": 32, "width_of_hyperbolic_range_eV": 0.0, "absorption_of_a_small_sphere_in_water_um2_per_um3": {"400 to 700 nm": 25, "700 to 1350 nm": 5.5}, "mean_interband_ε2_from_800_to_2500_nm": 30}, "structure": {"cell": {"a": 5.057, "b": 9.498, "c": 7.406}, "sites": [["Ca", "2a", 0, 0.0721, 0], ["Ca", "2a", 0, 0.3127, 0.3666], ["Ca", "2b", 0.5, 0.1706, 0.6821], ["La", "2b", 0.5, 0.4383, 0.0475], ["Ga", "2a", 0, 0.3654, 0.7872], ["Ga", "2b", 0.5, 0.1471, 0.2575]], "relaxed_in": "r²SCAN", "starting_structure": "a calculated one from the Alexandria database"}, "ground_state": {"method": "r²SCAN", "program": "dft", "energy_above_hull_meV_per_atom": 43, "magnetic_order": "none"}, "notes_on_the_results": {"notes": ["The free electrons' plasma energy is 1.69 eV (1.5 along a, 1.7 along b and 1.8 along c). The plasmon is given for light polarised along c, where the crystal conducts best. That polarisation's ε₁ first rises through zero at 0.23 eV, but with an ε₂ of 72 that is too damped to count as a plasmon. The lowest zero that is sharp, or has little loss, is the plasmon at 11.11 eV.", "Up to 8 eV, the mean ε₂ of the transitions between bands has a local peak of 4.7 at 5.7 eV. For light polarised along c, the ε₂ of the transitions between bands is already over 1 at 0.3 eV, the lowest energy that is looked at, so no onset is given. A clear window, in which it stays under 1 just above the plasmon, is looked for only where the plasmon lies under 5 eV.", "At 633 nm, by axis, ε is −0.76 + 17i along a, −7.5 + 16i along b and −9.6 + 21i along c. Depending on the polarisation, it reflects 52% along a, 61% along b and 65% along c, a contrast of 13 points.", "The absorption of a small sphere of it in water has no strong, clear peak between 0.5 and 5 eV, but rises to 98 μm² per μm³ by 5 eV. The sphere's plasmon needs ε₁ near −3.5 and a small ε₂.", "From 1.36 eV to 1.93 eV, ε₁ is negative for one polarisation and positive for another, and that is the widest of several such stretches. But to count as hyperbolic it has to be larger in size than ε₂ in both, and no such range is 0.05 eV wide. Within that stretch it comes nearest at 1.76 eV, where ε is 2.7 + 15i along a, −5.6 + 20i along b and −6.0 + 27i along c."]}, "run_times": {"this_property": ["r²SCAN single point with independent-particle optics (12 atoms, 200 k-points, 100-point k-mesh for the optics, 218 bands, k·p interpolation between the k-points): 3.7 min on 4 vCPUs (AMD EPYC)."]}}